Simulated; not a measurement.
{"formula": "Ca2Mn(AsO4)2·2H2O", "space_group": "P2_1/c", "property": "Bader charges", "method": {"name": "r²SCAN+U (U = 1.7 eV on Mn), with Bader's analysis of the density", "program": "our DFT code", "known_error": "In our tests on over 100 crystals, our DFT code's and VASP's mean charges of an element differed by 0.01 e in the median, and by about 0.3 e at most, in perchlorates, where our DFT code's match a calculation with all the electrons."}, "notes": ["Sites are numbered by element in the order of the structure's list, and are given only where an element's atoms differ by 0.05 e or more.", "A Bader charge is not an oxidation state: in a salt it's usually smaller, and in an alloy it also counts how the atoms share the space.", "Our own script averages the atoms' charges, and gives any maximum of the density on a bond between two like atoms of a non-metal or metalloid to those atoms.", "The remaining notes are on the crystal's structure and ground state.", "In our tests on oxides of divalent Mn or Ni, the gap in r²SCAN with a U was mostly too narrow, by up to 1.8 eV.", "r²SCAN+U can choose the wrong magnetic order, or give one to a crystal that really has none."], "structure": {"cell": {"a": 5.887, "b": 12.954, "c": 5.689, "beta": 108.2}, "sites": [["Ca", "4e", 0.4314, 0.1187, 0.7536], ["Mn", "2a", 0, 0, 0], ["H", "4e", 0.1067, 0.2111, 0.994], ["H", "4e", 0.3141, 0.1564, 0.1928], ["As", "4e", 0.2241, 0.622, 0.0746], ["O", "4e", 0.0492, 0.1731, 0.4988], ["O", "4e", 0.1963, 0.1435, 0.0283], ["O", "4e", 0.2461, 0.5357, 0.8563], ["O", "4e", 0.2905, 0.5559, 0.3468], ["O", "4e", 0.4446, 0.7075, 0.0801]], "relaxed_in": "r²SCAN+U (U = 1.7 eV on Mn)", "starting_structure": "a calculated one from the Materials Project"}, "values": {"mean_charges_e": {"Ca": 1.66, "Mn": 1.59, "H": 0.64, "As": 2.8, "O": -1.31}, "charges_of_unlike_sites_e": {"O1": -1.27, "O2": -1.32, "O3": -1.33, "O4": -1.32, "O5": -1.3}, "mean_basin_volumes_Å3": {"Ca": 11.9, "Mn": 10.1, "H": 1.4, "As": 7.8, "O": 15.1}}, "ground_state": {"method": "r²SCAN+U", "program": "our DFT code", "energy_above_hull_meV_per_atom": 0, "magnetic_order": "antiferromagnetic"}, "run_times": {"this_property": ["Our DFT code, r²SCAN+U single point with Bader charges (76 atoms, 63 k-points, spin-polarised): 7.8 min on 16 vCPUs (AMD EPYC)."]}}